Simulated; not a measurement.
{"formula": "Sr2Sn", "space_group": "Pnma", "property": "band gap under pressure", "method": {"name": "r²SCAN, from cells of slightly less and more volume with the shape and atoms relaxed, at 0 K", "program": "dft", "known_error": "In our tests of r²SCAN on nine mostly stiff crystals without moments, the gap's dE/d ln V was on average 1.0 eV from the measured one and its dE/dP 7 meV per GPa, though a soft crystal's error per GPa can be many times that."}, "notes": ["The slopes leave out spin–orbit coupling, which can change them."], "caution": "The crystal's structure or ground state is in some doubt; see the notes after the results.", "structure": {"cell": {"a": 8.462, "b": 5.377, "c": 10.102}, "sites": [["Sr", "4c", 0.0205, 0.25, 0.1793], ["Sr", "4c", 0.1544, 0.25, 0.5745], ["Sn", "4c", 0.2518, 0.25, 0.8941]], "relaxed_in": "r²SCAN", "starting_structure": "a measured one from the Crystallography Open Database"}, "values": {"gap_slope_with_pressure_meV_per_GPa": -89.3, "gap_slope_with_log_volume_eV": 2.33, "least_direct_gap_slope_with_log_volume_eV": 2.33, "hydrostatic_bulk_modulus_GPa": 26.1}, "ground_state": {"method": "r²SCAN", "program": "dft", "energy_above_hull_meV_per_atom": 0, "band_gap_eV": 0.52, "band_gap_with_spin_orbit_eV": 0.5, "magnetic_order": "none"}, "notes_on_the_results": {"notes": ["With 2% less and more volume (steps of 0.02 in ln V), and the shape and atoms relaxed, the pressure changes by +0.54 and −0.51 GPa, which is a bulk modulus of 26.1 GPa. Each 1% of volume changes a by 0.54%, b by 0.20% and c by 0.26%.", "The r²SCAN gap changes by −48 meV when squeezed and by +45 meV when stretched, so dE/d ln V is 2.33 eV and dE/dP is −89.3 meV per GPa.", "The gap stays direct, so the least direct gap has nearly the same slope.", "The remaining notes are on the crystal's structure and ground state.", "Learned potentials relaxed some other structures of this formula and put them higher, and DFT didn't calculate them, so one may still be lower.", "At its size, the gap in r²SCAN is typically 20 to 40% too narrow, by our tests, and can be under half the real one."]}, "run_times": {"this_property": ["r²SCAN relaxation in a fixed cell, 8 runs (12 atoms, 90 k-points): from 8 s (1 step) to 17 s (3 steps) on 16 vCPUs, summing to 1.7 min.", "r²SCAN single point with band energies, 3 runs (12 atoms, bands at 52 k-points): from 9 s (54 k-points) to 12 s (48 k-points) on 16 vCPUs (AMD EPYC), summing to 30 s.", "Together these used 35 vCPU-minutes."]}}